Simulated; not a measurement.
{"film": "amorphous In–Ga–Zn oxide (In:Ga:Zn = 1:1:2)", "defect": "one added H", "method": "Plane-wave PAW DFT in VASP 6.6.1, with the potentials In_d, Ga_d_GW, Zn, O and H, at 450 eV, in a periodic amorphous cell of about 72 metal atoms, made self-consistent at the one k-point (¼, ¼, ¼). Each run begins with a rough one in PBEsol, which in a charged cell gives a BRMIX warning, as it starts from neutral atoms. Every run is a single point at a structure that r²SCAN relaxed in our DFT code, in a cell that a learned potential had quenched. A defect's structure is a minimum from a search about one site. It needn't be the lowest there, nor its charge the stable one. The cell has one defect for about 100 O, and a uniform background cancels any charge. Its O are matched to the perfect film's by the least movement, which also names any vacant site, and a distance from the defect is from the nearest of that site and its H. r²SCAN and LAK are meta-GGAs, and HSE06 is a screened hybrid. A shift is a core electron's binding energy, as XPS sees it, less its element's mean in the perfect cell. An initial-state shift has no hole, and is that of the depth of r²SCAN's 1s level, for the metals too. A shift with the hole comes from the cost in total energy of taking an electron from one atom's O 1s, In 3d, Ga 2p or Zn 2p shell and out of the cell, while the valence electrons relax, without spin, and the atoms and the other core electrons are held. That cost less the 1s level's depth is set against its mean over eight O, or two atoms of that metal, drawn at random from the perfect cell, and the difference is added to the initial-state shift. A defect's cell is aligned with the perfect one on the levels of the half of the atoms that lie furthest from the defect. The atoms described are any hydroxyl's O, the nearest metal to any H on metal and, where electrons are trapped, the nearby metal or pair of metals whose spheres gain most s electrons in r²SCAN. Beside an H, those must also match the metals that hold the electrons in our DFT code. If that leaves no O or no metal, the most changed one is added, which is that within 4 Å whose 1s level the defect moves most, up or down. In, Ga and Zn count as bonded to O within 2.65, 2.35 and 2.5 Å, and to H within 2.45, 2.2 and 2.25, and H to O within 1.3.", "film's_making": "The film is modelled by 8 cubic, periodic and stoichiometric cells of 162 atoms, with no surface and no hydrogen of their own. A learned potential cooled each from a melt, at 30 K/ps from 1,900 to 700 K, at no pressure. Most compositions were cooled more slowly, but those like this one then tend to crystallise. r²SCAN relaxed the cells to zero pressure, though a cube keeps a shear stress of about 1 GPa, and aged them: it put a vacancy (neutral, and +2) or a proton at each O, or a hydride beside each metal atom, relaxed, undid that and relaxed again, and kept any form that was over 0.04 eV lower with no O–O or metal–metal bond. A wider search can still find lower ones. A sputtered or ALD film isn't made so, and its structure may differ.", "known_errors": "An initial-state shift can have the wrong sign beside a defect: in our first 450 or so defects, r²SCAN's hole added 0.4 to 1.0 eV at a hydroxyl, and took 0.3 to 1.0 eV from a metal with trapped electrons, 0.2 ± 0.1 from a hydride's metal and 0.1 ± 0.2 from an O beside a vacancy. Beside a charged defect that was alone, with no free carriers, the shifts would be roughly 0.2 eV higher for each positive charge and lower for each negative one, which can be 100% of them, and that isn't added. The few drawn atoms leave the zero of the shifts with a hole unsure by about 0.04 eV, or 8% of a shift of 0.5 eV. In five defects' cells, a cutoff of 600 eV or four k-points moved r²SCAN's shifts by at most 0.01 eV, or 2% of their mean size. Between gases, such shifts were within about 5% of those of PySCF with all electrons, though each metal had only two or three gases. No larger cell was tried, and no second code has repeated a film.", "lab_check": "Against hydroxyls' measured O 1s shifts in eight crystalline hydroxides and oxyhydroxides, r²SCAN's were 14% (0.16 eV) off on average, mostly too small, which passes our bar of 25%. LAK's and HSE06's were 12% off. In amorphous InGaZnO₄, ZnGa₂O₄ and ZnAl₂O₄, seven separations of O 1s from a metal's line, less the same in that metal's own oxide, were 92% (0.23 eV) off in r²SCAN, which misses that bar, though the sources themselves scatter by 0.1 to 0.3 eV. The shifts of metal–metal bonds in GaSe and InSe had the right sign and were 33% too small, but are too few for a test. No shift at a vacancy or a hydride was checked.", "series": "XPS shifts: added H atoms in amorphous In–Ga–Zn oxide (In:Ga:Zn = 1:1:2)", "cell": {"name": "cell 6, site 116", "atoms_with_no_defect": "In18 Ga18 Zn36 O90", "side_Å": 12.8, "film's_density_g/cm³": 5.67}, "charge": "−1", "hydrogen_is": "a hydroxyl", "atoms_within_4_Å_of_the_defect_or_described_below,_by_their_numbers_in_this_cell,_xyz_in_Å": "H 162: 0.00 0.00 0.00; O 116: -0.37 0.30 0.84; Zn 47: -1.14 -0.71 -1.89; O 128: -1.33 1.16 -1.62; Zn 65: -1.11 2.17 0.30; O 113: 0.27 -2.02 -1.53; Zn 38: 0.41 -0.89 2.38; In 6: -2.50 -0.57 1.33; O 154: -2.31 -1.67 -0.48; Zn 55: 1.66 1.65 1.73; O 100: 2.35 0.67 -1.58; O 136: 0.78 2.82 0.34; O 77: 1.92 -1.98 1.61; In 7: 1.94 -2.50 -0.41; O 115: 0.97 0.68 3.22; O 155: -0.84 -2.32 2.52; O 89: 3.31 0.77 1.05; In 5: 1.98 2.66 -1.36; Zn 59: 2.11 -0.40 -3.21; In 2: -1.36 -3.52 -0.91; Zn 68: -0.57 2.16 -3.23; Ga 27: 3.90 -0.10 -0.82", "about_this_form": ["In r²SCAN this form's highest filled level lies over the conduction edge or within 0.3 eV of it, so in a larger cell the band may take its electrons.", "Its H is bonded as at charge +1, and metals nearby trap the two further electrons. Except in Ga-rich films with no In, such forms nearly always lie over their site's form at +1 in HSE06, even with the Fermi level at the conduction edge.", "The film doesn't go back once this defect is undone, so its changes include a lasting rearrangement."], "atoms": [{"line": "O 1s of atom 116", "is": "a hydroxyl's O", "neighbours_(and_how_many_O_each_metal_has)": "Zn at 2.08 Å (5 O), Zn at 2.10 Å (4 O), In at 2.35 Å (3 O); H at 0.969 Å", "from_the_defect_Å": 0.97, "in_the_perfect_film": "Zn at 1.93 Å (4 O), Zn at 2.01 Å (5 O), In at 2.08 Å (5 O), Zn at 2.11 Å (4 O)", "moved_from_there_Å": 1.75, "initial-state_shift_in_r²SCAN_eV": 0.72, "of_which_the_change_from_the_perfect_film_eV": 0.84, "shift_with_the_hole_eV": {"r²SCAN": 1.24, "LAK": 1.37, "HSE06": 1.21}}, {"line": "In 3d of atom 6", "is": "a metal with a share of the trapped electrons", "neighbours": "O at 2.12, 2.35 and 2.44 Å; nearest metal Zn at 2.85 Å", "from_the_defect_Å": 2.89, "in_the_perfect_film": "O at 2.07, 2.08, 2.12, 2.12 and 2.26 Å; nearest metal Zn at 2.91 Å", "moved_from_there_Å": 1.09, "s_electrons_gained_in_r²SCAN": 0.3, "initial-state_shift_in_r²SCAN_eV": 0.23, "of_which_the_change_from_the_perfect_film_eV": 0.23, "shift_with_the_hole_eV": {"r²SCAN": -0.59, "LAK": -0.6, "HSE06": -0.7}}], "other_atoms_within_4_Å": {"columns": "the atom (and its neighbours), its distance from the defect in Å, its initial-state shift in r²SCAN, and the change in that from the perfect film, in eV", "rows": ["Zn 47 (4 O) 2.32 0.07 0.27", "O 128 (InZn3) 2.40 -0.02 -0.07", "Zn 65 (5 O) 2.45 0.27 0.20", "O 113 (In2Zn2) 2.55 -0.18 0.14", "Zn 38 (4 O) 2.58 0.04 0.26", "O 154 (In2Zn2) 2.89 -0.06 0.10", "Zn 55 (4 O) 2.91 -0.07 -0.01", "O 100 (InGaZn, was InGaZn2) 2.91 -0.29 -0.30", "O 136 (In2Zn2) 2.94 0.41 -0.09", "O 77 (InZn3, was InZn2) 3.19 0.23 0.79", "In 7 (5 O) 3.19 0.32 0.56", "O 115 (GaZn2) 3.43 -0.26 0.09", "O 155 (InZn2) 3.52 -0.32 0.32", "O 89 (InGaZn2) 3.55 -0.37 -0.10", "In 5 (5 O) 3.59 0.34 -0.14", "Zn 59 (5 O) 3.86 -0.15 -0.25", "In 2 (6 O) 3.88 0.03 0.21", "Zn 68 (5 O, was 4 O) 3.93 0.02 -0.12", "Ga 27 (5 O) 3.99 0.32 0.17"]}, "initial-state_shifts_in_r²SCAN_of_the_cell's_89_O_other_than_a_hydroxyl's": {"mean_change_from_the_perfect_film_of_the_9_within_4_Å_eV": 0.1, "greatest_eV": {"here": 1.34, "at_the_same_sites_in_the_perfect_film": 1.36}, "number_over_+0.8_eV": {"here": 2, "at_the_same_sites_in_the_perfect_film": 3}}, "rough_addition_to_the_shifts_beside_the_defect_if_it_were_alone,_with_no_background_or_free_carriers,_as_a_point_charge_in_the_film's_calculated_static_permittivity_eV": -0.23, "mean_seconds_for_one_hole_on_16_vCPUs,_with_the_last_two_starting_from_r²SCAN's_orbitals": {"the start in PBEsol": 270, "r²SCAN": 460, "LAK": 627, "HSE06": 2778}, "run_times": ["r²SCAN ground state, with core levels and field gradients, in VASP, 2 runs (162 to 163 atoms): 532 to 575 s each on 16 vCPUs (AMD EPYC, Intel Xeon).", "single points with a core hole in r²SCAN, then LAK, then HSE06, in VASP, 2 runs (163 atoms): 3,355 to 4,922 s each on 16 vCPUs (AMD EPYC, Intel Xeon).", "LAK ground state, with core levels and field gradients, in VASP (163 atoms): 701 s on 16 vCPUs (AMD EPYC).", "HSE06 ground state, with core levels and field gradients, in VASP (163 atoms): 2,929 s on 16 vCPUs (AMD EPYC)."]}